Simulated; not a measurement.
{"series": "interstitial O beside site 52 in a stack of HfO₂/SiO₂ on Si(001), and in stacks of the same bonding, by the high-κ layer's share of Zr", "what_changes": "the high-κ layer's share of Zr", "about": "These values are gathered from the members' own records, and the series may have further members that aren't given here. A pair of members is compared in the methods that have both. The methods disagree on it if two put it in opposite orders, each by more than any stated margin, and it's otherwise too close to tell if one is within that margin. Signs are counted likewise. A percentage is null where the mean size is within the margin. Agreement between methods doesn't show that they're right.", "quantities": [{"quantity": "the formation energy of charge 0, in eV, with atoms exchanged with their elements", "methods_and_checks": ["Plane-wave PAW DFT, with waves that fade out about a cutoff of 510 eV and end at 561, the one k-point (¼, ¼, ¼) and 0.01 eV of Gaussian smearing. The meta-GGA r²SCAN and the screened hybrid HSE06 each relaxed all the atoms, at a fixed lattice. Each cell is a periodic stack of 200 to 350 atoms or so, and a charge's images are corrected for in a model of layered dielectrics. Each charge has the lowest form that a search found near that site with the charge kept at the defect. Where a level lies outside the stack's gap, one of its charges is only metastable, and may lie several eV over a form that gives its carrier to the bands. A layer's band edges are calculated apart, in the same functional on a k-mesh, and lined up by the potential at its inner atoms. They are the bulk material's, and lack a thin layer's confinement, though a monolayer's are those of the lone sheet. A crystal's have r²SCAN's shift from spin–orbit coupling, which nothing else has, and a glass's lie in the tails of its bands. Against 10 measured levels of dangling bonds at Si and SiC under SiO₂, HSE06 was 0.58 eV off on average (28% of the gap). That failed our check, as it did no better between like cases than predicting no change. On Si its +1/0 levels were on average 0.31 eV too low (28%), and its 0/−1 levels 0.13 eV too high (12%). On SiC those of a C adatom over a second-layer C, which may not be the measured centre, were 2.01 eV too high (62%). Against 46 measured levels of main-group defects in bulk crystals, placed in the middle of such stacks' channels, HSE06 gave a value for 43, and was 0.13 eV off on average (7% of the gap). That missed our marks, but beat predicting no change between like cases. Against 24 measured levels of transition metals placed likewise, HSE06 was 0.18 eV off on average (13% of the gap). That passed our check. Against 9 measured levels in insulators, which are less surely assigned, HSE06 gave a value for 7, and was 0.54 eV off on average (8% of the insulator's calculated gap), mostly too low. That missed our marks, but beat predicting no change between like cases. Against 36 measured valence offsets at insulators, HSE06 was 0.73 eV off on average (36% of their size), mostly too low. That missed our marks, but beat predicting no change between like cases. HSE06's isotropic hyperfine couplings were a median of 22% from 9 measured ones. That missed our marks, but beat predicting no change between like cases."], "members": [{"member": "0%: interstitial O, 6.5 Å into the Si from interface 1, the upper (001) face of Si under SiO₂ (started beside Si52), from the valence edge of Si", "note": "A cell of twice the area moves HSE06's energy of charge 0 by +0.16 eV, so the values aren't converged to better than that.", "HSE06": -2.75, "HISS": -3.0, "r²SCAN": -2.94}, {"member": "48%: interstitial O, 6.5 Å into the Si from interface 1, the upper (001) face of Si under SiO₂ (started beside Si52), from the valence edge of Si", "note": "A cell of twice the area moves HSE06's energy of charge 0 by +0.16 eV, so the values aren't converged to better than that.", "HSE06": -2.76, "HISS": -3.01, "r²SCAN": -2.93}, {"member": "100%: interstitial O, 6.5 Å into the Si from interface 1, the upper (001) face of Si under SiO₂ (started beside Si52), from the valence edge of Si", "note": "A cell of twice the area moves HSE06's energy of charge 0 by +0.16 eV, so the values aren't converged to better than that.", "HSE06": -2.77, "HISS": -3.02, "r²SCAN": -2.94}], "agreement": {"margin": 0.05, "all methods": {"on_each_member's_sign": {"agree": 3, "disagree": 0}, "on_each_pair's_order": {"agree": 0, "disagree": 0, "too_close_to_tell": 3}}, "HISS against HSE06": {"on_each_member's_sign": {"agree": 3, "disagree": 0}, "on_each_pair's_order": {"agree": 0, "disagree": 0, "too_close_to_tell": 3}, "mean_difference": -0.25, "mean_absolute_difference_as_percent_of_the_mean_size": 9.1, "mean_absolute_difference_in_changes_between_members_as_percent_of_their_mean_size": null}, "r²SCAN against HSE06": {"on_each_member's_sign": {"agree": 3, "disagree": 0}, "on_each_pair's_order": {"agree": 0, "disagree": 0, "too_close_to_tell": 3}, "mean_difference": -0.177, "mean_absolute_difference_as_percent_of_the_mean_size": 6.4, "mean_absolute_difference_in_changes_between_members_as_percent_of_their_mean_size": null}}}]}